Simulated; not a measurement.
{"material": "amorphous Sr₀.₆Nd₀.₄O₁.₂ on 4H-SiC", "family": "amorphous insulators on GaN and silicon carbide", "design": {"channel": "4H-SiC", "host": "Sr", "guest": "Nd", "share": 0.4, "nitrogen": 0}, "what": "one cell of amorphous Sr₀.₆Nd₀.₄O₁.₂", "formula": "Nd18Sr27O54", "method": "Quenched from the melt with the learned potential PET-MAD, which also gave the vibrations, and relaxed with its cell in r²SCAN (our DFT code). The gap with vibrations is from one snapshot, so its difference from the gap at rest is noisy. A gap is at Γ. It passes over one filled level for every 20 anions, and up to as many empty ones that are spread over fewer than ten atoms. The optical permittivity is from r²SCAN in VASP.", "check_against_measurements": {"summary": "Barriers for holes were compared with 18 photoemission values from three groups, mostly of simple oxides on GaN. A change of insulator within one group's values was 0.63 eV off, against 1.03 eV for predicting no change, but among the metal oxides alone it was hardly better than predicting no change. Barriers for electrons failed the same check (1.6 eV off, no better than no change), and oxynitrides, the interface's own dipole and the other properties are unchecked.", "properties": {"barrier for holes": {"bar": "missed, with an error in a change of 0.63 eV, where 0.5 was allowed and predicting no change gives 1.03", "least_change_taken_as_resolved": "0.65 eV"}}, "failed": {"barrier for electrons": "an error in a change of 1.63 eV, against a bar of 0.50 and 1.60 for predicting no change"}}, "known_limit": "Against 12 measured cases on GaN and SiC, ten of this method's conduction edges were within about 0.8 eV, as often high as low. MgO's was about 3 eV too low, and that of an oxide of Al and Ti 1.5 eV too high. So a change in the barrier for electrons between insulators was no better than predicting none. Where our DFT code holds a lanthanide's 4f shell in the core, it uses pslibrary's PAW files with an added f projector. That projector was set by agreement with VASP, so a repeat in VASP isn't wholly independent.", "caveats": ["The learned potential treated Nd as La. DFT has Nd with its 4f shell in the core, so the edges leave out any 4f levels.", "By our own rule, a cell is partly crystallised if its cations' strongest Bragg peak is over half a perfect crystal's. Glassy ones have 0.15 to 0.4 of it, and some lie between.", "The hybrid's gaps of these glasses can miss those of real films by about 2 eV either way. Silica's is 9.9 eV against a measured 8.9 (Afanas'ev and Stesmans, 2000), and MgO's barriers on GaN are 2.3 eV for holes and 0.1 for electrons, against a measured 1.2 and 2.8 (Supardan and colleagues, 2019)."], "quench_ps": 13.8, "partly_crystallised": false, "density_g_cm3": 4.877, "optical_permittivity_zz": 3.389, "gap_ev": {"r2scan": 2.812, "hse06": 3.728, "dielectric_dependent_pbe0": 4.824, "dielectric_dependent_pbe0_with_vibrations": 4.786}, "cations": {"Nd": {"anions_around": 5.556, "median_bond_angstrom": 2.379}, "Sr": {"anions_around": 5.185, "median_bond_angstrom": 2.509}}, "largest_force_left_ev_angstrom": 0.048, "structure_from_learned_potential": {"lattice_angstrom": [[12.669, 0.0, 0.0], [0.0, 12.669, 0.0], [0.0, 0.0, 12.669]], "sites_fractional": [["Sr", 0.8107, 0.0021, 0.2655], ["Sr", 0.3834, 0.6307, 0.0107], ["O", 0.0801, 0.4998, 0.9266], ["Nd", 0.8098, 0.2155, 0.458], ["Nd", 0.5679, 0.6055, 0.7359], ["O", 0.7364, 0.3702, 0.0441], ["Sr", 0.4868, 0.6891, 0.4941], ["Nd", 0.0962, 0.6828, 0.9904], ["O", 0.6147, 0.3619, 0.6467], ["O", 0.3022, 0.0259, 0.0964], ["Sr", 0.9931, 0.5658, 0.7576], ["O", 0.0021, 0.2951, 0.4819], ["Sr", 0.427, 0.3634, 0.728], ["Nd", 0.4458, 0.3584, 0.9921], ["O", 0.2522, 0.7138, 0.886], ["O", 0.7668, 0.6106, 0.7349], ["O", 0.6204, 0.18, 0.4571], ["Sr", 0.7613, 0.3931, 0.2292], ["O", 0.6119, 0.7024, 0.9045], ["O", 0.9633, 0.8149, 0.5961], ["Nd", 0.8817, 0.9769, 0.6009], ["Sr", 0.0832, 0.1347, 0.424], ["Sr", 0.6812, 0.2017, 0.0044], ["O", 0.3176, 0.262, 0.8676], ["O", 0.409, 0.344, 0.4152], ["O", 0.4601, 0.5058, 0.8564], ["O", 0.2286, 0.0739, 0.5358], ["O", 0.4865, 0.0732, 0.6223], ["Nd", 0.5795, 0.4165, 0.4716], ["O", 0.8336, 0.6021, 0.9927], ["Sr", 0.9111, 0.4304, 0.0041], ["O", 0.4997, 0.505, 0.087], ["Nd", 0.9239, 0.198, 0.7937], ["O", 0.4971, 0.9506, 0.9127], ["Nd", 0.3855, 0.1861, 0.5001], ["Sr", 0.3011, 0.1884, 0.1954], ["Sr", 0.0993, 0.8643, 0.749], ["Sr", 0.429, 0.4504, 0.248], ["O", 0.1049, 0.2571, 0.7675], ["Nd", 0.8102, 0.7286, 0.8794], ["O", 0.0025, 0.2537, 0.9764], ["O", 0.9861, 0.0184, 0.7578], ["Sr", 0.0751, 0.676, 0.5195], ["Sr", 0.7942, 0.7123, 0.5663], ["Nd", 0.7881, 0.452, 0.6289], ["Sr", 0.1427, 0.4615, 0.1891], ["O", 0.3931, 0.5904, 0.3676], ["O", 0.2728, 0.3022, 0.605], ["O", 0.6404, 0.5876, 0.5452], ["O", 0.7882, 0.124, 0.8786], ["O", 0.7177, 0.8949, 0.5567], ["O", 0.1381, 0.5509, 0.3687], ["O", 0.9578, 0.4129, 0.198], ["O", 0.2209, 0.8744, 0.3255], ["O", 0.6138, 0.9921, 0.2825], ["O", 0.5466, 0.2468, 0.8748], ["Sr", 0.9653, 0.2109, 0.1608], ["Nd", 0.5769, 0.1857, 0.2734], ["O", 0.9232, 0.3864, 0.7309], ["O", 0.2806, 0.3581, 0.097], ["Sr", 0.256, 0.689, 0.2849], ["O", 0.4143, 0.5323, 0.6212], ["O", 0.125, 0.1601, 0.248], ["O", 0.5914, 0.3727, 0.2945], ["Sr", 0.6394, 0.1788, 0.7165], ["Sr", 0.4522, 0.9205, 0.734], ["Sr", 0.418, 0.9335, 0.2458], ["O", 0.9401, 0.025, 0.1387], ["Sr", 0.2358, 0.1345, 0.7254], ["Sr", 0.2902, 0.4752, 0.4861], ["O", 0.8146, 0.1605, 0.6328], ["O", 0.4602, 0.7396, 0.6866], ["O", 0.4085, 0.1061, 0.3389], ["O", 0.9236, 0.5621, 0.5535], ["O", 0.7759, 0.3973, 0.4432], ["O", 0.7691, 0.8695, 0.988], ["O", 0.7743, 0.1969, 0.2587], ["Nd", 0.2763, 0.9072, 0.4905], ["Nd", 0.0941, 0.3611, 0.6266], ["O", 0.1543, 0.5408, 0.6463], ["O", 0.4256, 0.8028, 0.0919], ["Sr", 0.914, 0.9844, 0.9598], ["O", 0.994, 0.7351, 0.8435], ["Nd", 0.2963, 0.6459, 0.7168], ["O", 0.9063, 0.0528, 0.4303], ["Nd", 0.5869, 0.9897, 0.4736], ["Nd", 0.1592, 0.3306, 0.9314], ["Sr", 0.9632, 0.4588, 0.3922], ["Nd", 0.5928, 0.8466, 0.0158], ["O", 0.2793, 0.9674, 0.8056], ["O", 0.2201, 0.7744, 0.6057], ["O", 0.492, 0.2109, 0.1049], ["O", 0.2161, 0.6202, 0.1178], ["Nd", 0.2933, 0.8897, 0.9723], ["Sr", 0.4186, 0.1155, 0.9485], ["O", 0.4474, 0.8718, 0.4416], ["Sr", 0.6539, 0.5276, 0.9862], ["Sr", 0.1202, 0.9735, 0.1795], ["O", 0.1167, 0.8645, 0.0182]]}, "structure_after_r2scan": {"lattice_angstrom": [[12.534, 0.07, -0.16], [0.07, 12.744, -0.081], [-0.16, -0.081, 12.42]], "sites_fractional": [["Sr", 0.8101, 0.0035, 0.2622], ["Sr", 0.3922, 0.6248, 0.0102], ["O", 0.0808, 0.5044, 0.9347], ["Nd", 0.8109, 0.2212, 0.4548], ["Nd", 0.5679, 0.5954, 0.7346], ["O", 0.7393, 0.3569, 0.036], ["Sr", 0.4884, 0.6924, 0.4946], ["Nd", 0.1105, 0.687, 0.9848], ["O", 0.6177, 0.3759, 0.6546], ["O", 0.3066, 0.0228, 0.0923], ["Sr", 0.9916, 0.5696, 0.7611], ["O", 0.997, 0.3032, 0.4802], ["Sr", 0.4229, 0.3588, 0.7259], ["Nd", 0.4428, 0.3499, 0.9919], ["O", 0.2553, 0.7124, 0.8815], ["O", 0.7655, 0.6053, 0.7504], ["O", 0.6267, 0.1796, 0.4657], ["Sr", 0.7521, 0.3954, 0.2217], ["O", 0.6058, 0.6928, 0.9096], ["O", 0.967, 0.8227, 0.5973], ["Nd", 0.8879, 0.9878, 0.5947], ["Sr", 0.086, 0.1444, 0.4246], ["Sr", 0.6817, 0.1898, 0.003], ["O", 0.3156, 0.2636, 0.8671], ["O", 0.413, 0.3429, 0.4266], ["O", 0.4594, 0.4986, 0.8553], ["O", 0.2319, 0.0701, 0.5314], ["O", 0.4872, 0.0816, 0.6223], ["Nd", 0.5768, 0.4224, 0.4758], ["O", 0.819, 0.591, 0.0204], ["Sr", 0.9092, 0.4278, 0.9992], ["O", 0.5044, 0.4934, 0.089], ["Nd", 0.9287, 0.2019, 0.7925], ["O", 0.4941, 0.9436, 0.9082], ["Nd", 0.3813, 0.1829, 0.5011], ["Sr", 0.3015, 0.1868, 0.1889], ["Sr", 0.0985, 0.865, 0.7529], ["Sr", 0.4246, 0.4424, 0.2468], ["O", 0.1023, 0.2648, 0.7664], ["Nd", 0.8041, 0.7144, 0.9056], ["O", 0.0084, 0.2562, 0.9753], ["O", 0.0071, 0.0354, 0.7422], ["Sr", 0.0735, 0.6776, 0.5188], ["Sr", 0.7944, 0.7218, 0.5878], ["Nd", 0.7888, 0.4574, 0.6301], ["Sr", 0.1354, 0.466, 0.1808], ["O", 0.397, 0.5845, 0.3684], ["O", 0.2581, 0.298, 0.5946], ["O", 0.6426, 0.5913, 0.5494], ["O", 0.7974, 0.1176, 0.8778], ["O", 0.7231, 0.9071, 0.564], ["O", 0.1339, 0.5555, 0.365], ["O", 0.9525, 0.4087, 0.1996], ["O", 0.224, 0.8741, 0.3191], ["O", 0.6146, 0.9948, 0.2895], ["O", 0.5457, 0.244, 0.8711], ["Sr", 0.9623, 0.211, 0.1573], ["Nd", 0.5766, 0.1866, 0.279], ["O", 0.9203, 0.3902, 0.739], ["O", 0.2795, 0.3587, 0.0942], ["Sr", 0.2591, 0.6883, 0.2853], ["O", 0.417, 0.5294, 0.6184], ["O", 0.1267, 0.1596, 0.2455], ["O", 0.589, 0.3682, 0.2979], ["Sr", 0.6439, 0.186, 0.7076], ["Sr", 0.4512, 0.9193, 0.7241], ["Sr", 0.4201, 0.9356, 0.2461], ["O", 0.9399, 0.025, 0.1349], ["Sr", 0.2153, 0.1273, 0.7217], ["Sr", 0.2874, 0.4726, 0.4848], ["O", 0.8229, 0.1675, 0.6316], ["O", 0.4646, 0.7348, 0.6893], ["O", 0.4109, 0.1096, 0.3375], ["O", 0.921, 0.5703, 0.5598], ["O", 0.7722, 0.4006, 0.4475], ["O", 0.7652, 0.8648, 0.0002], ["O", 0.7686, 0.196, 0.257], ["Nd", 0.2742, 0.9051, 0.4877], ["Nd", 0.0902, 0.3683, 0.6269], ["O", 0.1564, 0.5424, 0.6477], ["O", 0.4261, 0.7997, 0.0942], ["Sr", 0.9107, 0.9753, 0.9559], ["O", 0.9798, 0.7376, 0.8516], ["Nd", 0.3011, 0.6468, 0.7119], ["O", 0.91, 0.0592, 0.4282], ["Nd", 0.5895, 0.9959, 0.4767], ["Nd", 0.1588, 0.3361, 0.9297], ["Sr", 0.9551, 0.4643, 0.3907], ["Nd", 0.5868, 0.8376, 0.0111], ["O", 0.281, 0.9674, 0.8036], ["O", 0.225, 0.7724, 0.6016], ["O", 0.4914, 0.2087, 0.1044], ["O", 0.2221, 0.6193, 0.1165], ["Nd", 0.3004, 0.8872, 0.9691], ["Sr", 0.4176, 0.1115, 0.9367], ["O", 0.4485, 0.8784, 0.4533], ["Sr", 0.6487, 0.5094, 0.9753], ["Sr", 0.1241, 0.9754, 0.1736], ["O", 0.1228, 0.8676, 0.0076]]}, "run_times": ["r²SCAN and HSE06 on the channel's crystal in our DFT code (8 atoms): 8 s on 16 vCPUs (Intel Xeon).", "melt, quench and vibrations of the glass with PET-MAD, 6 runs (99 atoms): 884 to 2,202 s each on 4 vCPUs (AMD EPYC, Intel Xeon).", "r²SCAN relaxation of the glass in our DFT code, 6 runs (99 atoms): 214 to 809 s each on 16 vCPUs (Intel Xeon).", "levels of the glass in our DFT code, once with HSE06 and twice with dielectric-dependent PBE0, 6 runs (99 atoms): 488 to 897 s each on 16 vCPUs (Intel Xeon).", "melt and quench of the insulator on the channel with PET-MAD, 10 runs (268 atoms): 510 to 2,412 s each on 16 vCPUs (AMD EPYC, Intel Xeon).", "r²SCAN relaxation of the stack in our DFT code, 10 runs (364 atoms): 278 to 794 s each on 16 vCPUs (Intel Xeon)."]}